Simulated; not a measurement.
{"what": "Modifying a surface, as before an etch: added O, on bare Ge(111), with adatoms and rest atoms (2×2)", "coverage": "12 O atoms in the cell, which is 7.2 per nm², or 1 for each (1×1) cell of the unreconstructed face", "series": "The coverage changes, through 1, 3, 6, 12, 18, 24 and 36 in the cell.", "method": "Plane-wave PAW DFT in our DFT code, with a smooth cutoff centred on 570 eV, a Γ-centred 3×3 mesh, a dipole correction, and Gaussian smearing of 0.02 eV, extrapolated to zero. Slabs and gases were relaxed in r²SCAN+rVV10. RPBE, rev-vdW-DF2 and HSE06 are single points on the r²SCAN+rVV10 structures and lattice, and of those only rev-vdW-DF2 has dispersion. The cell keeps the untreated lattice, so a modified layer can be strained. Energies have no zero-point, thermal or spin–orbit terms, and none is a barrier. Each slab's energy had a search for lower electronic states, spin-polarised ones included (a lighter one in HSE06). Each gas is the lowest of a few shapes, in each functional's own lowest spin, which needn't be the measured ground state.", "starting_surface": "Ge₇₅H₁₂, over 166.3 Å². The slab was cut from the bulk crystal, with 3 bilayers, adatoms on T4 sites and an H-capped back. The lowest bilayer and its H are held. The (2×2) pattern is a model of the real face's larger c(2×8) reconstruction.", "search": "Basin hopping with short anneals, on the learned potentials PET-MAD-XS and PET-MAD-S (1.6), which have no spin, tried 13,414 structures, with the added atoms on the surface, in its bonds and beneath it. From the lowest, 400 more were tried on another learned potential. The lowest structures at a neighbouring coverage (after a further search) were also tried here, first on a learned potential. The surface's own atoms could move, but none was added or lost. A structure didn't count if a molecule had come off, if two like added atoms had bonded, if one lay among the held atoms, or if it stood over 6 Å above the starting top. DFT calculated 20 of them and relaxed 11, with PET-MAD-S choosing the optimiser's steps. The lowest in this cell needn't be the real surface's form, nor one that it can reach.", "known_errors": "This kind's check against measurements passed for structures, and missed for energies and levels. In r²SCAN+rVV10, 25 bond lengths of adatoms on metals, Si and Ge were off by a mean 1.3% (0.03 Å), and the commonest site was right in all 30 layers, though for I on Ni(100) the lowest structure was a rebuilt one, and not the measured overlayer. It overbound H, O, Cl and I on metals by a mean 12% of the bond to the free atom (0.41 eV in 14 cases, against a mark of 8%), and by 28% in the four with a halogen. On those 14, rev-vdW-DF2 erred by 12% and RPBE by 5%. They take the lowest calculated coverage, which can be below the measured one. In r²SCAN+rVV10, eight changes of a work function, ionisation energy or electron affinity were off by a mean 38% (0.51 eV, against a mark of 25%), and 11 of 12 measured signs were right. The largest error was 87% (2.6 eV), for O on diamond, where the search found a rebuilt layer that the real surface needn't have. No binding energy was checked on a semiconductor. Against nine measured enthalpies of reactions among main-group gases, the bare electronic energies were off by a mean 2% (0.16 eV) in r²SCAN+rVV10, 8% in RPBE, 5% in rev-vdW-DF2 and 2% in HSE06. Against four of tungsten's fluorides, which also lack spin–orbit coupling, r²SCAN+rVV10 overbound by a mean 7% (0.9 eV). Removal energies haven't been checked against measurements, and aren't etch rates. They can jump by several eV between coverages, with how well the hole heals. Of about 1,600 whose remaining atoms another calculation also reached, a fifth were over 10% lower with the rest in its lowest known form. RPBE's removal energies can be far below the others'. In one test each on Si, TiN and HfO₂, relaxing the slabs in RPBE at its own volume raised them by 1, 5 and 19% (up to 0.65 eV), which closed under a fifth of that difference. A second search, twice as hard and from another seed, ended over 0.05 eV a cell above or below the first in 3 of 78 plain overlayers, and in 33 of 76 rebuilt layers. Those 33 differed by a median 3% of the mean reaction energy (0.04 eV), and four by over 10%. On the same structures and one k-point, VASP differed from our DFT code by a mean 0.7% in both 173 reaction energies (0.01 eV) and 100 removal energies (0.03 eV). Lower structures can still have been missed. A rebuilt layer's shift of levels depends on the structure that its search ended in, which all the methods share. In 76 such layers a second search moved it by a mean 22% (0.24 eV) in r²SCAN+rVV10, and by up to 2 eV, with a change of sign. It moved 78 plain overlayers' shifts by a mean 4%, and seven of those by 0.05 to 0.5 eV.", "lowest_structure_in_r²SCAN+rVV10": "Back bonds broken in the cell: 18. Added atoms that lie beneath a neighbour: 8. Atoms other than H, N, O, S and halogens that lie over 1.2 Å from the starting places that they best match: 4 Ge (up to 6.4 Å; 1 lifted by over 1.5 Å, and at most 2.1).", "reaction_energies_eV (negative is downhill)": [{"reaction": "1/2 O₂(g) → O(surface)", "mean_from_the_starting_surface": {"r²SCAN+rVV10": -2.73, "RPBE": -2.27, "rev-vdW-DF2": -2.62, "HSE06": -2.57}, "methods_on_its_sign": "they agree", "mean_from_6_to_12_in_the_cell": {"r²SCAN+rVV10": -2.69, "RPBE": -2.2, "rev-vdW-DF2": -2.57, "HSE06": -2.5}}, {"reaction": "O(g) → O(surface)", "mean_from_the_starting_surface": {"r²SCAN+rVV10": -5.56, "RPBE": -5.17, "rev-vdW-DF2": -5.7, "HSE06": -5.28}, "methods_on_its_sign": "they agree"}, {"reaction": "H₂O(g) → O(surface) + H₂(g)", "mean_from_the_starting_surface": {"r²SCAN+rVV10": -0.24, "RPBE": 0.09, "rev-vdW-DF2": -0.19, "HSE06": 0.05}, "methods_on_its_sign": "they disagree, though the two with dispersion agree"}], "taking_off_an_atom": {"about": "The energy to take one atom of the surface into the gas, alone or with ligands from within 5 Å. PET-MAD-S ranked up to 12 unlike atoms that have enough within that reach, mostly with only their own and the nearest others, and DFT relaxed what the easiest of those left behind. That had no further search, so each value is an upper bound on its reaction's energy in this cell. A lone atom was taken from a modified site. Bonds and moves are net changes, since a like atom can drop into the hole. Only these products were tried.", "from_this_surface": [{"leaves_as": "Ge(g)", "its_unpaired_electrons_in_r²SCAN+rVV10": 2, "energy_eV": {"r²SCAN+rVV10": 4.57, "RPBE": 3.33, "rev-vdW-DF2": 3.96, "HSE06": 4.23}, "methods_on_the_sign": "they agree", "bonds_cut": {"Ge–Ge": 3}, "net_bonds_gained_by_the_rest": {"Ge–Ge": 1}, "atoms_tried": 12, "largest_move_of_the_rest_Å": 0.38}, {"leaves_as": "GeO(g)", "its_unpaired_electrons_in_r²SCAN+rVV10": 0, "energy_eV": {"r²SCAN+rVV10": 3.74, "RPBE": 2.1, "rev-vdW-DF2": 2.86, "HSE06": 3.42}, "methods_on_the_sign": "they agree", "bonds_cut": {"Ge–Ge": 3, "Ge–O": 2}, "net_bonds_gained_by_the_rest": {"Ge–Ge": 2, "Ge–O": -1}, "its_ligands": "It had none of its 1 ligand, and took 1 from other atoms.", "atoms_tried": 12, "largest_move_of_the_rest_Å": 1.16, "doubts": ["Some of these results are doubtful; see the notes after them."], "notes_on_the_results": {"doubts": ["It has little or no gap in r²SCAN+rVV10, and the mesh was chosen for a slab with one."]}}], "from_the_starting_surface": [{"leaves_as": "Ge(g)", "its_unpaired_electrons_in_r²SCAN+rVV10": 2, "energy_eV": {"r²SCAN+rVV10": 4.41, "RPBE": 3.93, "rev-vdW-DF2": 4.42, "HSE06": 4.14}, "methods_on_the_sign": "they agree", "bonds_cut": {"Ge–Ge": 4}, "atoms_tried": 5, "largest_move_of_the_rest_Å": 0.51}]}, "the_modified_layer": {"about": "All in r²SCAN+rVV10, as means over each group. For the surface's own atoms, two numbers are the values before and after the modification. Bonds are judged by distance. A back bond joins two of the starting surface's atoms, other than H and terminal groups, and counts as broken once it's 25% longer or another atom has gone into it. ICOHP (more negative for a stronger covalent bond, and not a bond energy) and the bond order ICOBI come from our DFT code's own, still provisional projection, and compare only between bonds of the same elements. Bader's charges are left out where their basins are in doubt. Löwdin's depend on the projection, and show only trends.", "added_atoms": [{"atoms": "8 O, bonded to 2 Ge, with at least one of those over 0.6 Å above it", "height_over_those_Å": 0.34, "Bader_charge_e": -1.27, "Löwdin_charge_e": -0.72, "O–Ge": {"length_Å": 1.794, "ICOHP_eV": -7.14, "ICOBI": 0.85}}, {"atoms": "3 O, bonded to 2 Ge", "height_over_those_Å": 0.59, "Bader_charge_e": -1.27, "Löwdin_charge_e": -0.72, "O–Ge": {"length_Å": 1.781, "ICOHP_eV": -7.33, "ICOBI": 0.79}}, {"atoms": "1 O, bonded to 3 Ge", "height_over_those_Å": 0.09, "Bader_charge_e": -1.25, "Löwdin_charge_e": -0.66, "O–Ge": {"length_Å": 1.971, "range_Å": [1.93, 2.0], "ICOHP_eV": -4.87, "ICOBI": 0.58}}], "lowest_and_highest_added_atom_over_the_starting_top_Å": [-1.94, 0.46], "mean_distance_to_the_nearest_like_added_atom_Å": {"O": 2.82}, "the_surface's_atoms": [{"atoms": "5 Ge, bonded to 1 O of the added atoms", "rise_Å": -0.23, "Bader_charge_e": [0.0, 0.67], "change_of_Löwdin_charge_e": 0.52, "back_bonds_an_atom": {"before": 3.6, "kept": 3.0, "broken": 0.6}, "kept_back_bonds": {"to": "Ge", "length_Å": [2.492, 2.46], "ICOHP_eV": [-4.8, -5.15], "ICOBI": [0.864, 0.837]}}, {"atoms": "9 Ge, bonded to 2 O of the added atoms", "rise_Å": 0.54, "Bader_charge_e": [0.03, 1.21], "change_of_Löwdin_charge_e": 0.79, "back_bonds_an_atom": {"before": 4.0, "kept": 1.3, "broken": 2.7}, "kept_back_bonds": {"to": "Ge", "length_Å": [2.5, 2.477], "ICOHP_eV": [-4.75, -5.06], "ICOBI": [0.836, 0.808]}}, {"atoms": "1 lifted Ge, bonded to 2 O of the added atoms", "rise_Å": 2.11, "Bader_charge_e": [0.1, 1.33], "change_of_Löwdin_charge_e": 0.94, "back_bonds_an_atom": {"before": 3.0, "kept": 0.0, "broken": 3.0}}], "broken_back_bonds_in_the_cell": 18}, "levels_eV": {"about": "The edges are the highest filled and lowest empty levels on the mesh, from the vacuum over the top face. The whole slab's are often states of its untreated back, so the upper half's take only levels with a third or more of their weight above about the starting slab's middle, and can jump by 1 eV or more as a level crosses that share. They are a thin slab's, which may be surface states, and aren't the bulk's ionisation energy or electron affinity.", "edges": {"r²SCAN+rVV10": {"before": {"whole_slab": [-4.66, -4.32], "upper_half": [-4.66, -4.32]}, "after": {"whole_slab": [-5.14, -4.67], "upper_half": [-5.14, -4.67]}}, "HSE06": {"before": {"whole_slab": [-4.73, -4.1], "upper_half": [-4.73, -4.1]}, "after": {"whole_slab": [-5.29, -4.48], "upper_half": [-5.29, -4.48]}}}, "rise_of_the_vacuum_level_over_the_held_atoms'_potential": {"r²SCAN+rVV10": 0.29, "RPBE": 0.27, "rev-vdW-DF2": 0.26, "HSE06": 0.37}}, "other_structures": {"others_that_r²SCAN+rVV10_relaxed_to_within_0.01_to_0.2_eV_a_cell": 1, "some_with_other_sites_or_bonds (which needn't be the next lowest)": [{"r²SCAN+rVV10_energy_above_this_one_eV_a_cell": 0.83, "added_atoms": "6 O bonded to 3 Ge, with at least one of those over 0.6 Å above it; 3 O bonded to 2 Ge; 3 O bonded to 2 Ge, with at least one of those over 0.6 Å above it. Broken bonds of the surface's own: 21. New ones: 3."}]}, "structure": {"about": "Relaxed in r²SCAN+rVV10, in Cartesian Å, and without its 48 deepest atoms.", "cell": [[13.856, 0.0, 0.0], [-6.928, 12.0, 0.0], [0.0, 0.0, 30.0]], "added": ["O 0.67 8.77 12.66", "O 9.35 1.92 12.64", "O 3.87 1.04 12.62", "O -6.57 11.54 12.60", "O -3.63 10.23 12.59", "O 7.13 8.61 12.58", "O 7.16 0.11 12.58", "O 3.24 10.04 12.55", "O 11.66 2.52 11.17", "O -0.29 6.64 11.17", "O 2.29 2.86 11.14", "O -0.04 4.02 10.26"], "others": ["Ge 8.31 0.93 13.70", "Ge 1.95 9.48 13.68", "Ge -3.11 11.60 13.66", "Ge 7.53 10.04 13.60", "Ge 10.38 5.78 11.46", "Ge 3.16 6.13 11.45", "Ge 0.34 8.30 10.98", "Ge 9.92 2.09 10.96", "Ge 3.52 1.58 10.96", "Ge -6.74 11.98 10.88", "Ge 7.01 8.16 10.85", "Ge -3.50 9.88 10.82", "Ge 6.99 0.06 10.78", "Ge 3.47 10.02 10.77", "Ge 6.77 4.22 10.38", "Ge 5.43 6.21 10.30", "Ge 1.91 4.31 10.17", "Ge -0.78 2.23 10.17", "Ge -1.29 5.58 10.16", "Ge 9.37 7.73 10.16", "Ge -1.17 10.03 10.12", "Ge 5.74 2.07 10.05", "Ge 9.14 4.19 10.04", "Ge 5.79 10.13 9.99", "Ge 2.47 7.97 9.96", "Ge 2.35 11.99 9.93", "Ge -4.58 11.81 9.86", "Ge 5.77 6.00 7.73", "Ge 2.28 3.99 7.70", "Ge -4.59 7.98 7.69", "Ge -1.11 6.01 7.69", "Ge -1.15 2.03 7.68", "Ge -1.15 9.99 7.65", "Ge 9.23 4.03 7.59", "Ge 5.75 2.01 7.58", "Ge 5.76 10.03 7.57", "Ge 2.33 7.99 7.56", "Ge 9.24 0.01 7.53", "Ge -4.63 11.99 7.48"]}, "run_times": ["r²SCAN+rVV10 relaxation of the starting surface in our DFT code, with other functionals' single points (87 atoms): 3,707 s on 16 vCPUs (Intel Xeon Platinum 8375C).", "r²SCAN+rVV10 relaxations of a gas in our DFT code, with other functionals' single points, 6 runs (1 to 3 atoms): 29 to 800 s each on 8 vCPUs (AMD EPYC).", "relaxations with the treatment undone, on the learned potential PET-MAD-S (1.6): 28 s on 16 vCPUs (AMD EPYC 9755).", "r²SCAN+rVV10 relaxations of the surfaces that products leave behind, in our DFT code, with other functionals' single points (86 atoms): 8,936 s on 32 vCPUs (AMD EPYC 9755).", "HSE06 single points in our DFT code, from r²SCAN+rVV10's states, 2 runs (87 to 99 atoms): 128 to 231 s each on one H100.", "basin hopping on the learned potentials PET-MAD-XS and PET-MAD-S (1.6), 3 runs (99 atoms): 1,576 to 2,562 s each on 16 vCPUs (AMD EPYC).", "random changes to structures, with no calculation, 2 runs: 5 to 8 s each on 4 vCPUs (AMD EPYC, Intel Xeon).", "relaxations with a learned potential, and not DFT, 3 runs (99 atoms): 1 to 25 s each on one shared H100.", "r²SCAN+rVV10 relaxations of a coverage's candidates in our DFT code, with other functionals' single points (99 atoms): 10,678 s on 32 vCPUs (Intel Xeon 6975P-C).", "r²SCAN+rVV10 relaxations of the surfaces that products leave behind, in our DFT code, with other functionals' single points (97 atoms): 6,960 s on 60 vCPUs (AMD EPYC)."]}